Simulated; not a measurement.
{"formula": "MgAu2ZnGa", "space_group": "P3m1", "property": "plasma frequency and Fermi velocity", "method": {"name": "r²SCAN", "program": "The DFT code and BoltzTraP2 26.3.1", "known_error": "In our tests on 28 metals, its plasma frequencies missed the measured ones by 13% in the median and were mostly too high, most of all in the magnets Fe and FeSn, at 1.7 and 2.6 times the measured."}, "notes": ["BoltzTraP2 interpolated the bands from 238 irreducible k-points. The sums over the Fermi surface are at 300 K, without spin–orbit coupling. The plasma frequency is Drude's, unscreened. All electrons are taken to have one mean free path λ, which isn't calculated. Correlations that make electrons heavier are left out."], "structure": {"cell": {"a": 4.493, "c": 5.201}, "sites": [["Mg", "1a", 0, 0, 0], ["Au", "1b", "1/3", "2/3", 0.1688], ["Au", "1c", "2/3", "1/3", 0.8339], ["Zn", "1b", "1/3", "2/3", 0.6564], ["Ga", "1c", "2/3", "1/3", 0.3504]], "relaxed_in": "r²SCAN", "starting_structure": "a calculated one from the Alexandria database"}, "values": {"plasma_frequency_eV": 6.13, "rms_fermi_velocity_1e5_m_per_s": 10.8, "resistivity_times_mean_free_path_1e-16_ohm_m2": 14.6, "lowest_plasma_frequency_eV": 6.09, "highest_plasma_frequency_eV": 6.15, "resistivity_times_mean_free_path_along_best_axis_1e-16_ohm_m2": 14.5, "resistivity_times_mean_free_path_along_worst_axis_1e-16_ohm_m2": 14.6}, "ground_state": {"method": "r²SCAN", "program": "dft", "energy_above_hull_meV_per_atom": 7, "magnetic_order": "none"}, "notes_on_the_results": {"notes": ["The plasma frequency is 6.15 eV in the ab plane and 6.09 along c, with a root mean square of 6.13. On their own k-mesh, these sums have 0.22 states per eV and atom at the Fermi level.", "The resistivity times λ is 14.6 × 10⁻¹⁶ Ω m² in the ab plane and 14.5 along c, with a harmonic mean of 14.6."]}, "run_times": {"this_property": ["r²SCAN single point with band energies, 3 runs (5 atoms, 486 k-points): from 12 s (bands at 101 k-points) to 34 s (bands at 320 k-points) on 4 vCPUs (AMD EPYC), summing to 66 s.", "BoltzTraP2, band interpolation and Boltzmann transport, 2 runs (5 atoms, 4 bands): 7 s (101 irreducible k-points) and 9 s (238 irreducible k-points) on 4 vCPUs (AMD EPYC).", "Together these used 5.5 vCPU-minutes."]}}